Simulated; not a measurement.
{"formula": "Ti2Pt3Al", "space_group": "Cmmm", "property": "relaxed structure and formation energy", "method": {"name": "r²SCAN", "program": "dft", "known_error": "On alloys and other crystals with few anions or none in our tests, it missed measured formation enthalpies by 0.05 eV per atom and volumes by 1.5% on average. Its competing phases and elements may have used any of our builds. Put on one zero, their energies agreed within 0.13 meV per atom in nine of ten, but about one magnetic run in fifty ended in another state."}, "notes": ["A learned potential took the relaxation's first steps, and DFT finished it. No distortion of lower symmetry was looked for, except any that an order of spins or orbitals brings, so the crystal may be unstable against one.", "The hull is built from a list of measured and predicted phases of these elements, in the same method. Most of those were relaxed by a learned potential and then loosely by DFT, which in a few left the potential's cell as it was.", "In our tests the cohesive energies of 22 transition metals missed by 0.4 eV per atom on average, and a compound carries its elements' errors in proportion.", "The states at the Fermi level are averaged over about 0.1 eV.", "A label such as Ti1 counts that element's sites, in the structure's order.", "The formation energy is relative to ω-Ti (lower in r²SCAN than its usual form), fcc Pt and fcc Al.", "Our list of phases has no other structure of this formula, so none was compared.", "r²SCAN can give a metal moments that are too large, or that the real one lacks, and can choose the wrong order."], "caution": "Some of these results are doubtful; see the notes after them.", "values": {"formation_energy_eV_per_atom": -0.999, "energy_above_hull_meV_per_atom": 41, "cohesive_energy_eV_per_atom": 6.0, "band_gap_eV": 0.0, "states_at_fermi_level_per_eV_per_atom": 0.68, "unenhanced_sommerfeld_coefficient_mJ_per_K2_per_mol_of_atoms": 1.6, "density_g_per_cm3": 12.97, "volume_Å3_per_atom": 15.11, "magnetic_order": "ferromagnetic", "kind_of_order_is_decided_in_this_method": false, "net_moment_μB_per_formula_unit": 1.66, "dimensions_of_bonding": 3, "is_polar": false, "nearest_neighbours_Å": {"Pt–Al": 2.67, "Ti–Pt": 2.67}, "neighbours": {"Ti1": "8 Pt (4 at 2.78 and 4 at 2.81 Å) and 4 Ti at 2.85 Å [cuboctahedron]", "Ti2": "8 Pt (4 at 2.67 and 4 at 2.70 Å) and 4 Al at 2.87 Å [cuboctahedron]", "Ti3": "8 Pt (2 at 2.78, 4 at 2.81 and 2 at 2.83 Å) and 4 Ti (2 at 2.85 and 2 at 2.87 Å) [cuboctahedron]", "Pt1": "6 Ti (2 at 2.70 and 4 at 2.78 Å), 2 Al at 2.71 Å and 4 Pt at 2.85 Å [cuboctahedron]", "Pt2": "5 Ti (1 at 2.67, 3 at 2.81 and 1 at 2.83 Å), 3 Al at 2.67 Å and 4 Pt (2 at 2.85 and 2 at 2.87 Å) [cuboctahedron]", "Al": "8 Pt (6 at 2.67 and 2 at 2.71 Å), 2 Al at 2.83 Å and 2 Ti at 2.87 Å [cuboctahedron]"}, "lowest_mixture_of_other_formulas": [{"formula": "TiPt", "space_group": "P2_1/m", "share_of_atoms": 0.667, "formation_energy_eV_per_atom": -1.005, "structure_is_by_analogy": true}, {"formula": "PtAl", "space_group": "P2_13", "share_of_atoms": 0.333, "formation_energy_eV_per_atom": -1.11, "structure_is_from": "the Materials Project"}], "energy_above_that_mixture_meV_per_atom": 41}, "structure": {"cell": {"a": 4.032, "b": 12.127, "c": 7.415}, "sites": [["Ti", "2a", 0, 0, 0], ["Ti", "2d", 0, 0, 0.5], ["Ti", "4i", 0, 0.334, 0], ["Pt", "4l", 0, 0.5, 0.2584], ["Pt", "8n", 0, 0.166, 0.2643], ["Al", "4j", 0, 0.332, 0.5]], "relaxed_in": "r²SCAN", "before_relaxation": {"source": "a calculated one from the Alexandria database", "space_group": "Cmmm", "cell": {"a": 4.013, "b": 12.045, "c": 7.574}, "sites": [["Ti", "2a", 0, 0, 0], ["Ti", "2d", 0, 0, 0.5], ["Ti", "4i", 0, 0.3342, 0], ["Pt", "4l", 0, 0.5, 0.2576], ["Pt", "8n", 0, 0.1661, 0.2617], ["Al", "4j", 0, 0.3321, 0.5]]}}, "notes_on_the_results": {"notes": ["Another state ties with parallel spins, which are shown by convention.", "The magnetic order is undecided, since the lowest states are too close to rank with confidence.", "Its bands and formation energy have no values with spin–orbit coupling, since the further runs for that didn't find the crystal's magnetic state again. Those runs have no gap, with the coupling or without it."]}, "run_times": {"relaxation_and_ground_state": ["The learned potential PET-MAD, first guess at the structure, which DFT may not use (12 atoms): 16 s on 4 vCPUs (AMD EPYC).", "r²SCAN single point, 5 runs (12 atoms): from 12 s (192 k-points, light settings) to 35 s (192 k-points, spin-polarised, light settings) on 4 vCPUs (AMD EPYC), summing to 1.8 min.", "r²SCAN single point, 19 runs (spin-polarised): from 13 s (12 atoms, 240 k-points, light settings) to 4.1 min (48 atoms, 144 k-points) on 16 vCPUs (AMD EPYC), summing to 14 min.", "r²SCAN relaxation, 7 runs (spin-polarised): from 27 s (12 atoms, 216 k-points, 6 steps) to 2.8 min (48 atoms, 60 k-points, 5 steps) on 16 vCPUs (AMD EPYC), summing to 11 min.", "r²SCAN single point with band energies (12 atoms, 576 k-points, bands at 204 k-points, spin-polarised): 40 s on 16 vCPUs (AMD EPYC).", "r²SCAN single point with density of states (12 atoms, 96 k-points, 768-point k-mesh for the density of states, spin-polarised): 20 s on 16 vCPUs (AMD EPYC).", "r²SCAN+SOC single point with density of states (12 atoms, 96 k-points, 768-point k-mesh for the density of states): 48 s on 16 vCPUs (AMD EPYC).", "Together these used 7.1 vCPU-hours."]}}